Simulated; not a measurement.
{"formula": "LiTlZrF6", "space_group": "P-31c", "property": "orbital make-up of the electronic states", "method": {"name": "r²SCAN, with Löwdin's projections of the states", "program": "our DFT code", "known_error": "In our tests on 61 crystals, our DFT code and VASP agreed within 0.05 eV on a centre and 1 point on a share nine times in ten, but another choice of orbitals often changes a share by 10 to 60% of itself, and typically moves a centre by 0.1 eV, or by 0.3 for an early metal's d and 0.7 for a metal's p."}, "notes": ["Our DFT code projects the states on free atoms' orbitals, made orthogonal by Löwdin's method, and our own script averages over energy, so counts and shares are approximate.", "A shell's centre is the mean energy of the middle 80% of its filled states, over all its element's atoms, and its marks are the means around their 10% and 90% points. Its count includes its share of the bonds, so a formally empty shell has one too.", "What a shell has below the lowest energy that is counted, as in the 2s bands of N, O and F, is left out, so its count can be short.", "Energies are from the valence-band top, and states are counted down to −12 eV, or −17 for Tl 6s. A shell may have gaps between its marks, so its centre is a mean and needn't be a level. Weight in a distant band can pull a mark far out, and the centre too.", "The shares of the highest filled and the lowest empty state are means over any states that are degenerate with them. Those within 0.3 eV can differ, since a flatter band nearby can outweigh that state.", "The rest of the states lies in shells that aren't named, such as most elements' outer s, or in no orbital, as between the atoms. Most metals' empty p shells aren't projected on, so their neighbours' counts and shares take in part of that weight.", "These states are calculated without spin–orbit coupling, which would split Tl 6p.", "The remaining notes are on the crystal's structure and ground state.", "The gap of a halide in r²SCAN is typically 25 to 35% too narrow, by our tests.", "With spin–orbit coupling a gap in r²SCAN is usually too narrow, so it needn't be nearer the real one than the gap without."], "structure": {"cell": {"a": 5.414, "c": 12.08}, "sites": [["Li", "2c", "1/3", "2/3", 0.25], ["Tl", "2b", 0, 0, 0], ["Zr", "2d", "2/3", "1/3", 0.25], ["F", "12i", 0.0032, 0.3847, 0.6567]], "relaxed_in": "r²SCAN", "starting_structure": "a calculated one from the Alexandria database"}, "values": {"filled_shells": {"Tl 6s": {"electrons_per_atom": 1.9, "centre_eV": -1.21, "lower_mark_eV": -4.2, "upper_mark_eV": -0.2}, "Tl 6p": {"electrons_per_atom": 0.3, "centre_eV": -3.05, "lower_mark_eV": -4.1, "upper_mark_eV": -2.1}, "Zr 4d": {"electrons_per_atom": 1.5, "centre_eV": -3.79, "lower_mark_eV": -4.2, "upper_mark_eV": -2.8}, "F 2p": {"electrons_per_atom": 5.6, "centre_eV": -2.71, "lower_mark_eV": -4.0, "upper_mark_eV": -1.9}}, "shares_within_0.3_eV_of_the_valence_band_top_percent": {"Tl 6s": 62, "F 2p": 35, "Zr 4d": 1, "the rest": 2}, "shares_within_0.3_eV_of_the_conduction_band_bottom_percent": {"Zr 4d": 74, "F 2p": 12, "Tl 6p": 11, "the rest": 3}, "shares_of_the_highest_filled_state_percent": {"Tl 6s": 56, "F 2p": 43, "the rest": 1}, "shares_of_the_lowest_empty_state_percent": {"Tl 6p": 63, "Zr 4d": 25, "F 2p": 3, "the rest": 9}}, "ground_state": {"method": "r²SCAN", "program": "our DFT code", "energy_above_hull_meV_per_atom": 44, "magnetic_order": "none"}, "run_times": {"this_property": ["Our DFT code, r²SCAN single point with density of states (18 atoms, 108 k-points, 720-point k-mesh for the density of states): 21 s on 16 vCPUs (Intel Xeon)."]}}